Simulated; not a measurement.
{"formula": "KAg3Se2", "space_group": "C2/m", "property": "effective masses", "method": {"name": "r²SCAN without spin–orbit coupling or phonons, as the bare bands' conductivity masses, averaged over each edge's carriers at 300 K", "program": "The DFT code and BoltzTraP2 26.3.1"}, "notes": ["A carrier's mass is the harmonic mean over directions.", "The distance to the next band is the least at one k-point, among the states within 0.1 eV of the edge.", "Coordinates of k are in the reciprocal axes of the conventional cell.", "The remaining notes are on the crystal's structure and ground state.", "r²SCAN puts Cu's and Ag's filled d levels too high, so such a compound's gap is typically 0.6 to 1.1 eV too narrow, and can close."], "caution": "Some of these results are doubtful; see the notes after them.", "values": {"electron_mass_mₑ": 0.17, "electron_masses_by_direction_mₑ": {"at 3° from c": 0.14, "along b": 0.18, "at 3° from the normal to the bc plane": 0.21}, "electron_density_of_states_mass_mₑ": 0.16, "effective_density_of_conduction_states_at_300_K_per_cm3": 1.6e+18, "conduction_bottom_at": "Γ", "distance_to_the_next_conduction_band_eV": 1.23, "hole_mass_mₑ": 0.75, "hole_masses_by_direction_mₑ": {"along b": 0.29, "at 2° from the normal to the ab plane": 2.5, "at 2° from a": 6.6}, "hole_density_of_states_mass_mₑ": 2.1, "effective_density_of_valence_states_at_300_K_per_cm3": 7.9e+19, "valence_top_at": "near k = (0.7, 0, −0.4)", "distance_to_the_next_valence_band_eV": 0.02}, "structure": {"cell": {"a": 16.548, "b": 4.363, "c": 8.874, "beta": 115.11}, "sites": [["K", "4i", 0.1347, 0, 0.0493], ["Ag", "4i", 0.0574, 0, 0.4048], ["Ag", "4i", 0.3123, 0, 0.563], ["Ag", "4i", 0.4074, 0, 0.3539], ["Se", "4i", 0.2037, 0, 0.7089], ["Se", "4i", 0.4843, 0, 0.79]], "relaxed_in": "r²SCAN", "starting_structure": "a measured one from the Crystallography Open Database"}, "ground_state": {"method": "r²SCAN", "program": "dft", "energy_above_hull_meV_per_atom": 0, "magnetic_order": "none"}, "notes_on_the_results": {"notes": ["The gap of these bands, 0.31 eV, is well under HSE06's with spin–orbit coupling, 0.74, so a light band's mass is probably too light.", "The remaining notes are on the crystal's structure and ground state.", "Learned potentials relaxed some other structures of this formula and put them higher, and DFT didn't calculate them, so one may still be lower."], "on_the_method": {"known_error": "These bands' gap is far from HSE06's, which our tests don't cover, and a light band's mass can then be off by a factor of two or more."}}, "run_times": {"this_property": ["r²SCAN single point with band energies, 6 runs (12 atoms, 80 k-points): from 10 s (bands at 58 k-points) to 21 s (bands at 320 k-points) on 16 vCPUs (AMD EPYC), summing to 1.7 min.", "r²SCAN single point with band energies (12 atoms, 80 k-points, bands at 1 k-point): 13 s on 4 vCPUs (AMD EPYC).", "BoltzTraP2, band interpolation and Boltzmann transport (12 atoms, 5 bands, 700 irreducible k-points): 22 s on 4 vCPUs (Intel Xeon).", "Together these used 30 vCPU-minutes."]}}